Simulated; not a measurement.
{"formula": "TbPO4", "space_group": "I4_1/amd", "property": "the elastic constants, and the bulk, shear and Young's moduli", "method": {"name": "small strains, starting from the crystal as relaxed in BLYP", "program": "our DFT code", "run_in": "BLYP", "as_run": ["Our DFT code strained the relaxed crystal, in BLYP."], "by_quantity": ["bulk modulus: BLYP, Hill's mean"], "in_general": "The cell is strained slightly along each independent direction, its atoms are relaxed, and the elastic constants are read from the stresses, in the ground state's own method and magnetic order. The moduli are Hill's means for a dense polycrystal at 0 K. They say how a perfect crystal gives at first, and nothing of when it yields or breaks. Our DFT code, VASP or ABINIT gives the forces and stresses, and our own scripts fit the constants to them. Outside our DFT code they also relax the atoms, and they correct VASP's stress for its cutoff.", "caveats": ["Our PAW files hold the 4f electrons of Tb in the core, as those of a trivalent ion, so its 4f moments and levels are left out unless a method treats that shell by name."]}, "notes": ["Our DFT code strained the relaxed crystal, in BLYP."], "caution": "Some of these results are doubtful; see the notes after them.", "structure": {"origin_choice": 2, "cell": {"a": 7.057, "c": 6.141}, "sites": [["Tb", "4a", 0, 0.75, 0.125], ["P", "4b", 0, 0.25, 0.375], ["O", "16h", 0, 0.0773, 0.2162]], "relaxed_in": "BLYP", "starting_structure": "a measured one from the Crystallography Open Database"}, "values": {"bulk_modulus_in_GPa": 127, "shear_modulus_in_GPa": 58, "Young's_modulus_in_GPa": 151}, "notes_on_the_results": {"notes": ["Elastic constants in GPa (atoms relaxed under strains of about 1%, x along a and y in the plane of a and b): C₁₁ = 230, C₁₂ = 23.7, C₁₃ = 87.6, C₃₃ = 336, C₄₄ = 65.3, C₆₆ = 18.0.", "A polycrystal, by Hill's mean: bulk modulus 127 GPa, shear modulus 58.1 GPa, Young's modulus 151 GPa, Poisson's ratio 0.30. The crystal is so anisotropic that the mean is only a rough guide, since Reuss's and Voigt's bounds put the shear modulus between 46.6 and 69.5 GPa."]}, "run_times": {"this_calculation": ["Our DFT code, BLYP relaxation in a fixed cell for the elastic constants, 4 runs (12 atoms, 5×5×5 k-mesh): from 10 s (4 steps) to 25 s (7 steps) on 4 vCPUs (AMD EPYC), summing to 67 s."]}}